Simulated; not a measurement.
{"formula": "RbUGeO5", "space_group": "C2/c", "property": "orbital make-up of the electronic states", "method": {"name": "r²SCAN+U (U = 1 eV on uranium), with Löwdin's projections of the states", "program": "dft", "known_error": "We haven't tested it with a U on an f shell, and without a U another choice of orbitals often changes a share by 10 to 60% of itself, and typically moves a centre by 0.1 eV, or by 0.3 for an early metal's d and 0.7 for a metal's p."}, "notes": ["The DFT code projects the states on free atoms' orbitals, made orthogonal by Löwdin's method, and our own script averages over energy, so counts and shares are approximate.", "A shell's centre is the mean energy of the middle 80% of its filled states, over all its element's atoms, and its marks are the means around their 10% and 90% points. Its count includes its share of the bonds, so a formally empty shell has one too.", "What a shell has below the lowest energy that is counted, as in the 2s bands of N, O and F, is left out, so its count can be short.", "Energies are from the valence-band top, and states are counted down to −12 eV, or −17 for Rb 4p and Ge 4s. A shell may have gaps between its marks, so its centre is a mean and needn't be a level. Weight in a distant band can pull a mark far out, and the centre too.", "The U lowers the filled states of the shell that it acts on and raises the empty ones, so these figures depend on its size.", "In reality the 5f states of U are much changed by spin–orbit coupling and by correlation, which are left out, so their figures are only a rough guide.", "The shares of the highest filled and the lowest empty state are means over any states that are degenerate with them. Those within 0.3 eV can differ, since a flatter band nearby can outweigh that state.", "The rest of the states lies in shells that aren't named, such as most elements' outer s, or in no orbital, as between the atoms. Most metals' empty p shells aren't projected on, so their neighbours' counts and shares take in part of that weight.", "The d shell of U is wide enough to take in part of the neighbours' states, so its weight in the filled states can be too high.", "These states are calculated without spin–orbit coupling, which would split Rb 4p.", "The remaining notes are on the crystal's structure and ground state.", "The ground state's moments on uranium are the spins alone, without the orbital moments that spin–orbit coupling brings. The real moments on uranium, and their order, may be quite different, or they may vanish.", "In our tests on UO₂, CeO₂ and CeF₃, the gap in r²SCAN+U was about 1 to 3 eV too narrow (against the measured gaps in Chen and Kaltsoyannis, J. Phys. Chem. C 126, 11426, 2022; Lukens et al., Chemical Science, 2023; and Itoh et al., Journal of Luminescence, 2009).", "With spin–orbit coupling a gap in r²SCAN+U is usually too narrow, so it needn't be nearer the real one than the gap without.", "r²SCAN+U can choose the wrong magnetic order, or give one to a crystal that really has none."], "caution": "The crystal's structure or ground state is in some doubt; see the notes after the results.", "values": {"filled_shells": {"Rb 4p": {"electrons_per_atom": 5.9, "centre_eV": -9.06, "lower_mark_eV": -9.1, "upper_mark_eV": -8.5}, "U 6d": {"electrons_per_atom": 1.6, "centre_eV": -3.76, "lower_mark_eV": -6.2, "upper_mark_eV": -2.3}, "U 5f": {"electrons_per_atom": 2.5, "centre_eV": -1.47, "lower_mark_eV": -3.7, "upper_mark_eV": 0.0}, "Ge 4s": {"electrons_per_atom": 0.6, "centre_eV": -7.67, "lower_mark_eV": -13.9, "upper_mark_eV": -6.6}, "Ge 4p": {"electrons_per_atom": 0.9, "centre_eV": -4.39, "lower_mark_eV": -5.1, "upper_mark_eV": -2.9}, "O 2p": {"electrons_per_atom": 4.8, "centre_eV": -2.7, "lower_mark_eV": -5.2, "upper_mark_eV": -1.4}}, "shares_within_0.3_eV_of_the_valence_band_top_percent": {"U 5f": 99, "O 2p": 1}, "shares_within_0.3_eV_of_the_conduction_band_bottom_percent": {"U 5f": 88, "O 2p": 5, "Ge 4s": 2, "Ge 4p": 1, "U 6d": 1, "the rest": 5}, "shares_of_the_highest_filled_state_percent": {"U 5f": 98, "O 2p": 1, "the rest": 1}, "shares_of_the_lowest_empty_state_percent": {"U 5f": 88, "O 2p": 3, "Ge 4s": 3, "Ge 4p": 1, "the rest": 6}}, "structure": {"cell": {"a": 7.438, "b": 9.825, "c": 8.009, "beta": 115.47}, "sites": [["Rb", "4e", 0, 0.3344, 0.25], ["U", "4a", 0, 0, 0], ["Ge", "4e", 0, 0.6895, 0.25], ["O", "4e", 0, 0.0593, 0.25], ["O", "8f", 0.0816, 0.2052, 0.617], ["O", "8f", 0.1955, 0.4187, 0.8923]], "relaxed_in": "r²SCAN+U (U = 1 eV on uranium)", "starting_structure": "a calculated one from the Alexandria database"}, "ground_state": {"method": "r²SCAN+U", "program": "dft", "energy_above_hull_meV_per_atom": 32, "magnetic_order": "antiferromagnetic"}, "notes_on_the_results": {"notes": ["The highest energy at which Rb 4p holds most of the states is −8.95 eV, and the next band begins 1.05 eV above that.", "The remaining notes are on the crystal's structure and ground state.", "The electrons with a U may settle in several states, and this is the lowest that a search found in this cell."]}, "run_times": {"this_property": ["r²SCAN+U single point with density of states (16 atoms, 100 k-points, 800-point k-mesh for the density of states, spin-polarised): 3.7 min on 16 vCPUs (Intel Xeon)."]}}